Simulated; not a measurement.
{"material": "amorphous SiO₂/largely crystalline HfO₂ with an oxide layer of 50% Ce and 50% Mg", "family": "dipole layers between amorphous silica and largely crystalline hafnia", "design": {"dopant": "Ce", "codopant": "Mg", "share": 50}, "added_cations_1e14_per_cm2": {"Ce": 3.63, "Mg": 3.63}, "method": "Learned potentials made this structure. NEP89 quenched the two films, and PET-MAD relaxed them, and then, with every mass set to 25 u, melted the middle of the stack at 5000 K, held it at 3200 K for 4.5 ps, cooled it to 1400 K in 9 ps and then to 100 K, and relaxed it. r²SCAN at 500 eV (PAW, Γ point, dipole correction) then relaxed it for up to 12 steps, towards 0.12 eV/Å. Atoms tagged 0 stayed where the potentials put them, and those tagged 2 moved as one body. The undoped stacks' and crystalline oxides' values were calculated beforehand in the DFT code, with the same PAW files. A threshold shift is the vacuum step of a blank, which is the same stack with a layer of HfO₂, less this stack's.", "check_against_measurements": "This method missed its check: for six elements, differences between mean shifts were 0.32 V off, where 0.25 was allowed and predicting no change gives 0.44. That supports a large change's direction, and not its size. The other quantities are unchecked. No measured shift was compared for Ce.", "limits": "There is no silicon channel, gate metal or fixed charge, and the layer was put at the interface by hand. The potentials have no explicit long-range electrostatics. PET-MAD's energies favour large dipoles more than r²SCAN's do, so it probably exaggerates differences between layers. The slab's free faces can set its gap. The melt's height is fixed by an assumed volume for each oxide, which the added thickness mostly repeats.", "note": "This is one small glass. Its step scatters from glass to glass by 0.6 to 1.2 V, depending on the layer, so only the mean of many is a prediction. A state's shares are as the DFT code divides it among the atoms, and another division would give other shares.", "zero_of_the_shifts": "The blank only adds HfO₂ to HfO₂, which should shift nothing, yet its vacuum step lies 0.26 ± 0.05 V from that of the stack with no layer, for an unknown cause. So the zero of these shifts is unsure by about that much, and those from the blank were mostly more negative than the measured ones.", "threshold_shift_of_all_cells_V": {"mean": -0.422, "standard_error": 0.064, "cells": 125, "mean_from_the_stack_with_no_layer": -0.147}, "r2SCAN": {"vacuum_step_hafnia_less_silica_eV": -1.012, "slab_gap_eV": 1.18, "highest_filled_state_shares": {"O": 0.95, "Si": 0.0, "Hf": 0.04, "Mg": 0.0, "Ce": 0.0}, "lowest_empty_state_shares": {"O": 0.03, "Si": 0.0, "Hf": 0.0, "Mg": 0.0, "Ce": 0.97}, "threshold_shift_V": -0.663, "largest_force_left_eV_per_angstrom": 0.1, "dopants": {"Ce": {"effective_coordination_number": 4.39, "oxygen_bond_angstrom": 2.219, "share_of_its_oxygens_on_Si": 0.32, "share_of_its_oxygens_on_Hf": 0.63}, "Mg": {"effective_coordination_number": 4.59, "oxygen_bond_angstrom": 2.041, "share_of_its_oxygens_on_Si": 0.38, "share_of_its_oxygens_on_Hf": 0.56}}, "Si_O_Si_bridges": 43, "oxygens_on_one_Si": 10, "O_O_bonds": 0}, "structure_from_the_learned_potentials": {"cell_angstrom": [10.5, 10.5, 29.0], "elements": "O O O Si O O O Si Si Si O O O O Si O O O O O O O O O O Si Si O O O Si Si O Si O O Si O O O Si Si Si O Si O O Si O O O O O O O O Si O Si O O Si Si O Si O Si Si O Si O O O Hf O O Hf O O Hf O O O Hf O O Hf Hf Hf O O Hf Hf O O O Hf Hf O O O O O O O Hf O Hf Hf Hf O O O O O O O Hf O O Hf O O Hf O Hf O O O Hf Hf O Hf O O O O O O O O Hf Hf O Mg O O Ce O O O Mg Ce Ce O Mg O O O O Mg Ce O O", "tags": "10011101101011011000001010011010111000100000101001110010001011000011011122122111111212222111221121222212211112121222111122112111111121211222212111111111111111111111", "positions_angstrom": [[5.933, 9.997, 15.054], [8.244, 7.063, 5.299], [1.873, 1.411, 7.118], [3.772, 3.208, 13.691], [1.0, 4.782, 12.105], [2.59, 6.376, 10.245], [1.326, 9.439, 7.387], [7.868, 6.166, 11.241], [9.961, 2.646, 9.764], [7.905, 9.722, 8.594], [8.39, 10.394, 12.494], [9.821, 8.393, 6.577], [5.585, 9.64, 12.138], [1.534, 1.743, 15.003], [4.308, 3.884, 6.507], [2.975, 0.281, 12.377], [5.675, 3.312, 10.303], [9.495, 9.501, 8.924], [7.973, 9.884, 5.383], [5.726, 4.216, 5.784], [7.394, 2.097, 5.651], [3.8, 10.243, 7.612], [7.172, 4.114, 15.756], [7.485, 3.846, 7.7], [7.707, 5.999, 9.618], [7.238, 3.66, 6.087], [0.405, 1.994, 6.867], [0.881, 2.687, 10.552], [7.067, 4.943, 11.898], [1.698, 5.361, 7.854], [3.662, 7.076, 11.263], [2.68, 9.256, 8.235], [3.133, 3.944, 10.468], [2.276, 9.692, 11.428], [8.99, 1.666, 10.578], [7.784, 0.582, 7.713], [1.443, 4.853, 6.323], [3.001, 4.612, 5.813], [2.512, 2.799, 12.685], [8.394, 4.509, 5.309], [8.338, 4.94, 8.558], [3.43, 1.327, 7.508], [1.965, 6.646, 8.793], [0.536, 7.417, 8.85], [6.179, 8.709, 11.045], [4.382, 4.26, 8.111], [9.32, 4.126, 9.591], [0.031, 8.687, 7.98], [7.431, 8.528, 7.556], [2.496, 9.681, 9.807], [2.806, 8.255, 12.006], [7.385, 7.682, 11.591], [0.649, 3.451, 6.23], [0.347, 5.81, 5.52], [6.912, 9.57, 9.843], [4.195, 2.248, 6.42], [9.213, 5.822, 5.835], [9.158, 5.789, 7.462], [6.278, 3.535, 11.812], [9.852, 1.128, 5.987], [0.748, 6.871, 13.648], [1.875, 3.618, 11.422], [8.248, 0.815, 6.159], [3.086, 7.684, 8.174], [8.273, 8.459, 6.14], [10.147, 2.132, 8.263], [10.44, 5.566, 13.071], [4.272, 3.365, 9.479], [3.798, 1.894, 8.98], [8.638, 1.461, 12.168], [0.688, 9.856, 11.739], [5.001, 7.64, 10.53], [9.038, 1.06, 21.426], [5.115, 9.896, 22.126], [4.473, 7.971, 18.005], [3.841, 2.754, 23.324], [5.314, 6.217, 21.814], [1.604, 0.747, 17.507], [9.336, 8.005, 21.053], [6.256, 7.567, 18.953], [4.962, 0.437, 17.446], [9.991, 5.645, 19.772], [9.347, 6.224, 11.981], [2.734, 7.779, 23.07], [1.3, 7.179, 19.899], [0.946, 4.43, 21.631], [5.208, 2.684, 21.784], [7.668, 1.017, 22.962], [0.277, 6.426, 21.614], [2.856, 9.674, 19.497], [1.022, 7.89, 17.119], [7.85, 9.71, 15.929], [2.494, 4.432, 22.933], [3.295, 9.734, 23.519], [8.725, 3.844, 21.11], [7.138, 6.808, 20.686], [10.376, 2.628, 21.89], [1.904, 0.898, 19.477], [5.914, 8.165, 22.615], [6.763, 6.004, 23.311], [3.701, 4.337, 21.288], [6.229, 4.402, 21.407], [8.447, 3.32, 18.221], [8.628, 9.538, 22.924], [1.04, 8.374, 22.161], [4.746, 9.093, 16.368], [7.628, 0.813, 18.404], [9.23, 4.322, 16.197], [9.543, 1.473, 18.304], [7.889, 7.638, 22.485], [2.727, 2.715, 18.815], [9.037, 2.687, 23.443], [2.971, 9.156, 15.464], [1.363, 2.762, 23.496], [1.465, 6.188, 23.375], [1.018, 0.771, 21.955], [0.044, 10.337, 19.465], [0.653, 6.195, 18.123], [4.392, 1.927, 14.512], [5.285, 2.572, 19.664], [10.126, 9.867, 21.362], [3.768, 7.807, 21.412], [5.781, 9.342, 20.102], [8.236, 4.912, 19.328], [6.052, 0.074, 23.701], [4.002, 4.247, 19.064], [7.869, 1.257, 15.425], [0.256, 2.294, 19.756], [9.733, 4.767, 14.271], [3.126, 7.685, 19.483], [5.889, 0.676, 19.205], [0.862, 4.749, 16.643], [7.8, 4.33, 22.809], [9.882, 1.912, 13.104], [6.332, 0.955, 21.397], [10.12, 2.506, 16.589], [9.182, 5.824, 17.459], [6.562, 2.769, 23.292], [9.193, 6.063, 22.821], [3.718, 0.957, 21.448], [3.919, 6.045, 23.333], [1.098, 9.678, 16.284], [2.594, 1.153, 23.094], [6.837, 8.65, 17.289], [9.885, 1.351, 15.012], [0.322, 10.013, 14.439], [3.931, 6.149, 12.559], [3.002, 6.721, 14.381], [9.643, 10.356, 16.784], [7.238, 2.335, 12.337], [4.735, 3.865, 17.172], [1.279, 1.041, 13.137], [6.137, 2.237, 16.104], [9.662, 8.751, 12.942], [8.544, 8.412, 14.679], [4.699, 0.154, 13.428], [6.712, 5.784, 18.186], [3.202, 4.347, 14.702], [4.75, 6.266, 19.798], [4.75, 6.993, 15.522], [5.799, 5.45, 16.441], [2.073, 2.937, 16.505], [2.661, 5.641, 18.431], [5.026, 3.674, 12.8]]}, "structure_after_r2SCAN": {"cell_angstrom": [10.5, 10.5, 29.0], "elements": "O O O Si O O O Si Si Si O O O O Si O O O O O O O O O O Si Si O O O Si Si O Si O O Si O O O Si Si Si O Si O O Si O O O O O O O O Si O Si O O Si Si O Si O Si Si O Si O O O Hf O O Hf O O Hf O O O Hf O O Hf Hf Hf O O Hf Hf O O O Hf Hf O O O O O O O Hf O Hf Hf Hf O O O O O O O Hf O O Hf O O Hf O Hf O O O Hf Hf O Hf O O O O O O O O Hf Hf O Mg O O Ce O O O Mg Ce Ce O Mg O O O O Mg Ce O O", "tags": "10011101101011011000001010011010111000100000101001110010001011000011011122122111111212222111221121222212211112121222111122112111111121211222212111111111111111111111", "positions_angstrom": [[5.531, 9.898, 14.876], [8.244, 7.063, 5.299], [1.873, 1.411, 7.118], [3.608, 3.235, 13.668], [0.896, 4.812, 12.025], [2.552, 6.371, 10.246], [1.326, 9.439, 7.387], [7.71, 6.194, 11.174], [9.872, 2.629, 9.748], [7.905, 9.722, 8.594], [8.174, 10.391, 12.36], [9.821, 8.393, 6.577], [5.433, 9.738, 12.008], [1.234, 1.748, 14.863], [4.308, 3.884, 6.507], [2.798, 0.29, 12.348], [5.567, 3.39, 10.318], [9.495, 9.501, 8.924], [7.973, 9.884, 5.383], [5.726, 4.216, 5.784], [7.394, 2.097, 5.651], [3.8, 10.243, 7.612], [6.753, 4.079, 15.483], [7.485, 3.846, 7.7], [7.597, 5.977, 9.565], [7.238, 3.66, 6.087], [0.405, 1.994, 6.867], [0.746, 2.61, 10.614], [6.928, 5.007, 11.909], [1.698, 5.361, 7.854], [3.603, 7.106, 11.246], [2.68, 9.256, 8.235], [2.976, 3.926, 10.376], [2.147, 9.676, 11.401], [8.816, 1.677, 10.485], [7.784, 0.582, 7.713], [1.443, 4.853, 6.323], [3.001, 4.612, 5.813], [2.393, 2.814, 12.635], [8.394, 4.509, 5.309], [8.338, 4.94, 8.558], [3.43, 1.327, 7.508], [1.965, 6.646, 8.793], [0.536, 7.417, 8.85], [6.076, 8.771, 10.982], [4.382, 4.26, 8.111], [9.314, 4.145, 9.598], [0.031, 8.687, 7.98], [7.431, 8.528, 7.556], [2.456, 9.674, 9.8], [2.693, 8.244, 12.002], [7.246, 7.71, 11.547], [0.649, 3.451, 6.23], [0.347, 5.81, 5.52], [6.876, 9.59, 9.808], [4.195, 2.248, 6.42], [9.213, 5.822, 5.835], [9.158, 5.789, 7.462], [6.138, 3.597, 11.828], [9.852, 1.128, 5.987], [0.484, 6.844, 13.587], [1.757, 3.61, 11.375], [8.248, 0.815, 6.159], [3.086, 7.684, 8.174], [8.273, 8.459, 6.14], [10.147, 2.132, 8.263], [10.237, 5.555, 12.906], [4.196, 3.382, 9.467], [3.798, 1.894, 8.98], [8.434, 1.459, 12.064], [0.553, 9.824, 11.67], [4.905, 7.691, 10.479], [8.408, 0.968, 21.178], [4.484, 9.804, 21.879], [3.933, 7.896, 17.774], [3.21, 2.662, 23.076], [4.683, 6.125, 21.566], [1.107, 0.688, 17.335], [8.711, 7.923, 20.78], [5.698, 7.476, 18.729], [4.4, 0.363, 17.266], [9.379, 5.539, 19.51], [9.23, 6.269, 11.796], [2.103, 7.687, 22.823], [0.807, 6.91, 19.723], [0.316, 4.338, 21.383], [4.577, 2.591, 21.536], [7.037, 0.925, 22.714], [-0.354, 6.334, 21.366], [2.243, 9.583, 19.284], [0.613, 7.81, 17.127], [7.396, 9.623, 15.749], [1.863, 4.34, 22.686], [2.664, 9.642, 23.271], [8.088, 3.739, 20.846], [6.519, 6.707, 20.458], [9.745, 2.536, 21.643], [1.354, 0.851, 19.319], [5.283, 8.073, 22.368], [6.132, 5.912, 23.064], [3.07, 4.245, 21.041], [5.598, 4.31, 21.159], [7.802, 3.177, 17.892], [7.997, 9.446, 22.677], [0.409, 8.282, 21.913], [4.303, 9.074, 16.204], [7.062, 0.714, 18.114], [8.827, 4.243, 15.866], [9.013, 1.37, 18.057], [7.258, 7.546, 22.238], [2.218, 2.63, 18.635], [8.406, 2.594, 23.196], [2.503, 8.976, 15.355], [0.732, 2.67, 23.248], [0.834, 6.096, 23.127], [0.387, 0.679, 21.708], [-0.535, 10.272, 19.235], [0.119, 6.039, 17.914], [4.171, 1.941, 14.484], [4.75, 2.462, 19.416], [9.495, 9.775, 21.115], [3.137, 7.715, 21.165], [5.192, 9.241, 19.871], [7.658, 4.77, 19.045], [5.421, -0.018, 23.454], [3.507, 4.197, 18.884], [7.464, 1.194, 15.291], [-0.32, 2.231, 19.503], [9.39, 4.716, 13.969], [2.529, 7.632, 19.22], [5.353, 0.566, 19.004], [0.376, 4.722, 16.31], [7.17, 4.238, 22.562], [9.662, 1.877, 13.022], [5.7, 0.863, 21.15], [9.694, 2.458, 16.406], [8.675, 5.682, 17.169], [5.931, 2.677, 23.044], [8.562, 5.971, 22.574], [3.087, 0.865, 21.2], [3.288, 5.953, 23.085], [0.677, 9.565, 16.226], [1.963, 1.061, 22.847], [6.355, 8.584, 17.12], [9.534, 1.224, 14.88], [0.02, 9.958, 14.344], [3.871, 6.162, 12.516], [2.717, 6.692, 14.238], [9.2, 10.267, 16.59], [7.079, 2.367, 12.284], [4.341, 3.793, 17.011], [1.047, 1.023, 13.024], [5.841, 2.256, 16.152], [9.435, 8.739, 12.822], [8.224, 8.385, 14.521], [4.55, 0.244, 13.306], [6.189, 5.715, 17.943], [2.996, 4.392, 14.628], [4.156, 6.179, 19.537], [4.437, 6.984, 15.344], [5.364, 5.372, 16.17], [1.65, 2.931, 16.389], [2.11, 5.409, 18.12], [4.885, 3.703, 12.812]]}, "run_times": ["melt and quench of 2 cells with the learned potential PET-MAD, 64 runs (164 atoms): 2,116 to 5,305 s each on 4 vCPUs (AMD EPYC, Intel Xeon).", "r²SCAN relaxation, 128 runs (164 atoms): 418 to 20,547 s each on 16 vCPUs (AMD EPYC, Intel Xeon).", "HSE06 single point, 4 runs (164 atoms): 503 to 865 s each on 16 vCPUs (AMD EPYC, Intel Xeon)."]}